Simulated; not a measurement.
{"formula": "Cu2HgSnS4", "space_group": "I-42m", "property": "Seebeck coefficient against doping and temperature", "of": {"carriers": "electrons"}, "method": {"name": "Boltzmann equation at a constant relaxation time, on HSE06's bands with spin–orbit coupling, as our own script fitted them to its levels and r²SCAN's", "program": "The DFT code and BoltzTraP2 26.3.1", "known_error": "In our tests on five undoped semimetals at 300 K, it had the wrong sign in two, and missed the measured coefficients by 8 to 79 μV/K, while it gave another, Fe₂VAl, a false gap of about 1 eV. In our tests on 16 doped crystals with gaps under 1 eV in r²SCAN, it missed 66 measured coefficients by 20 μV/K in the median, and nine in ten by under 70."}, "notes": ["BoltzTraP2 interpolated the bands from 160 k-points that symmetry leaves distinct, and misses further points near the edges by about 5 meV.", "Each mass is that of one parabolic band with as many electrons and the same conductivity or Seebeck coefficient. Those are of the electrons alone, and count the undoped crystal's own among them.", "The values without an axis are for grains of all orientations side by side.", "While one sign of carrier conducts, the coefficient depends on how the relaxation time changes with energy, and not on its length. The second set of values has scattering in proportion to the density of states, which in doped crystals missed measurements by more, nearly always falling short, and sometimes had the wrong sign.", "Doping only moves the Fermi level in the static crystal's bands, which is crude at 10²¹ per cm³. Phonon drag and polarons are left out, and whether the crystal can be so doped or so heated isn't calculated.", "The remaining notes are on the crystal's structure and ground state.", "r²SCAN puts Cu's and Ag's filled d levels too high, so such a compound's gap is typically 0.6 to 1.1 eV too narrow, and can close."], "caution": "Some of these results are doubtful; see the notes after them.", "structure": {"cell": {"a": 5.587, "c": 10.931}, "sites": [["Cu", "4d", 0, 0.5, 0.25], ["Hg", "2a", 0, 0, 0], ["Sn", "2b", 0, 0, 0.5], ["S", "8i", 0.2399, 0.2399, 0.3588]], "relaxed_in": "r²SCAN", "starting_structure": "a calculated one from the Materials Project"}, "values": {"net_doping_per_cm3": [1e+18, 1e+19, 1e+20, 1e+21], "seebeck_coefficient_microvolt_per_K": {"300 K": [-224, -79, -25, null], "600 K": [-317, -144, -50, null], "900 K": [-338, -195, -79, null]}, "seebeck_coefficient_with_scattering_by_density_of_states_microvolt_per_K": {"300 K": [-170, -38, -2, null], "600 K": [-253, -85, -6, null], "900 K": [-295, -126, -12, null]}, "seebeck_coefficient_by_axis_microvolt_per_K": {"a": {"300 K": [-225, -79, -25, null], "600 K": [-318, -145, -51, null], "900 K": [-336, -196, -80, null]}, "c": {"300 K": [-222, -78, -24, null], "600 K": [-316, -143, -50, null], "900 K": [-340, -194, -78, null]}}, "conductivity_over_relaxation_time_1e18_per_ohm_m_s": {"300 K": [0.22, 1.9, 11, null], "600 K": [0.19, 1.7, 11, null], "900 K": [0.2, 1.6, 11, null]}, "conductivity_over_relaxation_time_by_axis_1e18_per_ohm_m_s": {"a": {"300 K": [0.2, 1.8, 11, null], "600 K": [0.18, 1.6, 11, null], "900 K": [0.19, 1.5, 10, null]}, "c": {"300 K": [0.24, 2.0, 12, null], "600 K": [0.21, 1.9, 12, null], "900 K": [0.22, 1.7, 12, null]}}, "undoped_seebeck_coefficient_microvolt_per_K": {"600 K": -400, "900 K": -251}, "undoped_seebeck_coefficient_with_scattering_by_density_of_states_microvolt_per_K": {"600 K": -580, "900 K": -377}, "undoped_seebeck_coefficient_by_axis_microvolt_per_K": {"a": {"600 K": -387, "900 K": -240}, "c": {"600 K": -421, "900 K": -272}}, "undoped_conductivity_over_relaxation_time_1e18_per_ohm_m_s": {"600 K": 0.0044, "900 K": 0.083}, "undoped_conductivity_over_relaxation_time_by_axis_1e18_per_ohm_m_s": {"a": {"600 K": 0.0042, "900 K": 0.08}, "c": {"600 K": 0.0048, "900 K": 0.089}}, "undoped_carriers_of_each_sign_per_cm3": {"600 K": 1.9e+16, "900 K": 4.1e+17}, "fermi_level_above_the_conduction_band_bottom_eV": {"300 K": [0.01, 0.13, 0.44, null], "600 K": [-0.06, 0.1, 0.43, null], "900 K": [-0.13, 0.06, 0.41, null]}, "conductivity_mass_in_electron_masses": {"300 K": [0.13, 0.15, 0.25, null], "600 K": [0.15, 0.16, 0.26, null], "900 K": [0.17, 0.18, 0.26, null]}, "seebeck_mass_in_electron_masses": {"300 K": [0.12, 0.13, 0.18, null], "600 K": [0.13, 0.13, 0.18, null], "900 K": [0.14, 0.14, 0.2, null]}, "highest_power_factor_over_relaxation_time_1e10_W_per_m_K2_s": {"300 K": 1.3, "600 K": 3.6, "900 K": 7.3}, "doping_at_that_power_factor_per_cm3": {"300 K": 3e+18, "600 K": 1e+19, "900 K": 1e+20}, "seebeck_coefficient_at_that_power_factor_microvolt_per_K": {"300 K": -138, "600 K": -130, "900 K": -72}, "with_a_coefficient_of_at_least_100_microvolt_per_K": {"highest_power_factor_over_relaxation_time_1e10_W_per_m_K2_s": {"900 K": 6.7}, "doping_at_that_power_factor_per_cm3": {"900 K": 3e+19}, "seebeck_coefficient_at_that_power_factor_microvolt_per_K": {"900 K": -122}}, "gap_of_these_bands_eV": 0.7}, "ground_state": {"method": "r²SCAN", "program": "dft", "energy_above_hull_meV_per_atom": 6, "magnetic_order": "none"}, "notes_on_the_results": {"notes": ["The bands are r²SCAN's, corrected by a fit to HSE06's own levels at 70 k-points. Near the edges the fit misses a point that is left out of it by about 25 meV, on average.", "The bands have a gap of 0.70 eV, against next to no gap or overlap in r²SCAN with spin–orbit coupling. HSE06 was made self-consistent on a thin k-mesh, which can widen a narrow gap by about 0.05 eV.", "Within 0.3 eV of their bottom, the conduction bands have minima at Γ (one valley).", "If the real crystal has a gap, even HSE06 may leave it too narrow or closed, since the structure was relaxed without one, which can move the bonds that set it.", "The undoped crystal's own electrons and holes change the coefficient by 10 μV/K or more up to 10¹⁸ per cm³ at 900 K, and the second set's often at heavier doping and lower temperature too. Those values hang on the gap, and on giving electrons and holes the same relaxation time.", "The undoped values hang on the gap, and the coefficient above all on the assumption that electrons and holes have the same relaxation time. At 600 K they hold only for a perfect crystal, since a real one's defects can outnumber so few carriers. At 300 K the gap is too wide for the sums to give them.", "A null Seebeck coefficient at one doping is where the Fermi level would lie over 0.5 eV beyond the gap, which wasn't calculated.", "The highest power factor is sought among the dopings of 10¹⁷ to 10²¹ per cm³ that give the coefficient the carriers' own sign, and leave the Fermi level within 0.5 eV of the gap. At 900 K it is still rising at one of those limits. At 900 K its coefficient is under 100 μV/K in size, so the carriers' own conduction of heat would leave a poor thermoelectric."]}, "run_times": {"this_property": ["r²SCAN+SOC single point with band energies, 6 runs (8 atoms, 288 k-points): from 19 s (bands at 2 k-points) to 85 s (bands at 82 k-points) on 16 vCPUs (AMD EPYC), summing to 4.2 min.", "Gaussian-process model of a hybrid's correction to the bands, 5 runs: 1 to 2 s each on 4 vCPUs (AMD EPYC), summing to 7 s.", "HSE06+SOC single point with band energies, 4 runs (8 atoms, 3×3×3 k-mesh, light settings): from 5.7 min to 8.0 min (both of those: bands at 15 k-points) on 16 vCPUs (AMD EPYC), summing to 28 min.", "BoltzTraP2, band interpolation and Boltzmann transport (8 atoms, 10 bands, 160 irreducible k-points): 10 s on 4 vCPUs (AMD EPYC).", "BoltzTraP2, band interpolation and search for valleys (8 atoms, 10 bands, 160 irreducible k-points): 11 s on 4 vCPUs (AMD EPYC).", "Together these used 8.6 vCPU-hours."]}}